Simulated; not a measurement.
{"formula": "C10H10N4PtS4", "space_group": "P-1", "property": "relaxed structure and formation energy", "method": {"name": "r²SCAN+rVV10", "program": "dft", "known_error": "On molecular and organic crystals with hydrogen in our tests, none with a Hubbard U, it put 14 formation energies 0.1 eV per atom below their measured enthalpies, and made volumes 5% too small, on average. Its competing phases and elements may have used any of our builds. Put on one zero, their energies agreed within 0.13 meV per atom in nine of ten, but about one magnetic run in fifty ended in another state."}, "notes": ["The values with spin–orbit coupling rest on a further run, with no atom moved. All the others leave it out.", "The hull is built from a list of measured and predicted phases of these elements, in the same method. Most of those were relaxed by a learned potential and then loosely by DFT, which in a few left the potential's cell as it was.", "In our tests the cohesive energies of 22 transition metals missed by 0.4 eV per atom on average, and a compound carries its elements' errors in proportion.", "The formation energy leaves out zero-point energy, which matters with so much hydrogen.", "The cohesive energy is relative to free atoms, and not to free molecules.", "An organic compound can lie far above the hull and still keep, since its bonds change only over high barriers.", "The groups are judged by their atoms' distances, and leave out bonds to metals.", "A label such as Pt1 counts that element's sites, in the structure's order.", "The formation energy is relative to fcc Pt, graphite, N₂ molecules, H₂ molecules and orthorhombic S₈.", "Our list of phases has no other structure of this formula, so none was compared."], "caution": "Some of these results are doubtful; see the notes after them.", "values": {"formation_energy_eV_per_atom": 0.016, "energy_above_hull_meV_per_atom": 247, "cohesive_energy_eV_per_atom": 4.75, "band_gap_eV": 0.45, "gap_is_direct": true, "least_direct_gap_eV": 0.45, "density_g_per_cm3": 2.42, "volume_Å3_per_atom": 12.06, "magnetic_order": "none", "formation_energy_with_spin_orbit_eV_per_atom": 0.017, "band_gap_with_spin_orbit_eV": 0.36, "least_direct_gap_with_spin_orbit_eV": 0.38, "covalent_groups_of_non_metals_per_formula_unit": {"C6H10N2S2": 1, "C4N2S2": 1}, "dimensions_of_bonding": 0, "is_polar": false, "nearest_neighbours_Å": {"C–H": 1.09, "C–N": 1.16, "C–C": 1.38, "C–S": 1.69, "Pt–S": 2.27}, "neighbours": {"Pt1 and Pt2": "4 S at 2.27 to 2.30 Å [PtS₄ square]", "C1 and C5": "3 H at 1.09 to 1.10 Å and 1 N at 1.45 Å", "C2 and C4": "1 N at 1.33 Å, 1 C at 1.47 Å (N–C–C 119 to 120°) and 1 S at 1.69 Å", "C3 and C6": "2 H at 1.09 to 1.10 Å (109° apart), 1 N at 1.46 Å and 1 C at 1.50 Å (N–C–C 110°)", "C7 and C9": "1 N at 1.16 Å and 1 C at 1.41 Å (N–C–C 178°)", "C8 and C10": "2 C at 1.38 to 1.41 Å (121 to 122° apart) and 1 S at 1.73 Å", "N1 and N2": "3 C at 1.33 to 1.46 Å", "N3 and N4": "1 C at 1.16 Å", "H1, H2, H3, H4, H5, H6, H7, H8, H9 and H10": "1 C at 1.09 to 1.10 Å", "S1, S2, S3 and S4": "1 C at 1.69 to 1.73 Å and 1 Pt at 2.27 to 2.30 Å (C–S–Pt 102 to 105°)"}, "shortest_distances_of_other_pairs_Å": {"Pt–Pt": 3.31}, "lowest_mixture_of_other_formulas": [{"formula": "C", "share_of_atoms": 0.31}, {"formula": "(NH4)2S", "space_group": "Fm-3m", "share_of_atoms": 0.284, "formation_energy_eV_per_atom": -0.377, "structure_is_from": "OQMD"}, {"formula": "C3H6N6", "space_group": "P2_1/c", "share_of_atoms": 0.172, "formation_energy_eV_per_atom": -0.23}, {"formula": "(NH4)2S5", "space_group": "P2_1/c", "share_of_atoms": 0.129, "formation_energy_eV_per_atom": -0.3, "structure_is_from": "the Materials Project"}, {"formula": "PtS2", "space_group": "P-3m1", "share_of_atoms": 0.103, "formation_energy_eV_per_atom": -0.444, "structure_is_from": "the Materials Project"}], "energy_above_that_mixture_meV_per_atom": 247}, "structure": {"cell": {"a": 6.627, "b": 8.351, "c": 13.46, "alpha": 100.99, "beta": 104.11, "gamma": 96.26}, "sites": [["Pt", "1a", 0, 0, 0], ["Pt", "1d", 0.5, 0, 0], ["C", "2i", 0.0454, 0.5931, 0.2006], ["C", "2i", 0.0887, 0.3086, 0.1916], ["C", "2i", 0.094, 0.4753, 0.3601], ["C", "2i", 0.1128, 0.1686, 0.2427], ["C", "2i", 0.2033, 0.061, 0.4002], ["C", "2i", 0.2344, 0.3662, 0.4098], ["C", "2i", 0.3211, 0.8819, 0.6456], ["C", "2i", 0.3832, 0.9565, 0.7536], ["C", "2i", 0.4082, 0.2318, 0.7186], ["C", "2i", 0.4244, 0.1265, 0.7896], ["N", "2i", 0.0933, 0.4571, 0.25], ["N", "2i", 0.1735, 0.1963, 0.347], ["N", "2i", 0.2686, 0.8152, 0.5571], ["N", "2i", 0.3967, 0.3216, 0.6619], ["H", "2i", 0.0687, 0.5559, 0.6358], ["H", "2i", 0.0542, 0.7012, 0.2617], ["H", "2i", 0.0511, 0.9876, 0.3927], ["H", "2i", 0.1133, 0.4374, 0.854], ["H", "2i", 0.1584, 0.6192, 0.1563], ["H", "2i", 0.1541, 0.6037, 0.4008], ["H", "2i", 0.2205, 0.3659, 0.4887], ["H", "2i", 0.282, 0.1126, 0.4828], ["H", "2i", 0.2994, -0.02, 0.366], ["H", "2i", 0.3997, 0.4092, 0.4148], ["S", "2i", 0.0574, 0.2819, 0.0606], ["S", "2i", 0.0681, 0.974, 0.1695], ["S", "2i", 0.404, 0.822, 0.8375], ["S", "2i", 0.5025, 0.2221, 0.9217]], "relaxed_in": "r²SCAN+rVV10", "before_relaxation": {"source": "a measured one from the Crystallography Open Database", "space_group": "P-1", "cell": {"a": 6.784, "b": 8.46, "c": 13.51, "alpha": 100.63, "beta": 104.04, "gamma": 96.9}, "sites": [["Pt", "1a", 0, 0, 0], ["Pt", "1d", 0.5, 0, 0], ["C", "2i", 0.047, 0.5841, 0.1917], ["C", "2i", 0.096, 0.3087, 0.186], ["C", "2i", 0.104, 0.478, 0.3543], ["C", "2i", 0.12, 0.1725, 0.2408], ["C", "2i", 0.204, 0.067, 0.4023], ["C", "2i", 0.238, 0.3698, 0.4056], ["C", "2i", 0.314, 0.881, 0.645], ["C", "2i", 0.379, 0.9535, 0.7547], ["C", "2i", 0.4, 0.224, 0.7146], ["C", "2i", 0.415, 0.1189, 0.7883], ["N", "2i", 0.091, 0.4521, 0.2434], ["N", "2i", 0.174, 0.2028, 0.343], ["N", "2i", 0.258, 0.807, 0.5597], ["N", "2i", 0.381, 0.3082, 0.6568], ["H", "2i", 0.0337, 0.5457, 0.6368], ["H", "2i", 0.0347, 0.6766, 0.2417], ["H", "2i", 0.0781, 0.9894, 0.3822], ["H", "2i", 0.0803, 0.4506, 0.8626], ["H", "2i", 0.1567, 0.614, 0.1618], ["H", "2i", 0.1602, 0.5915, 0.3879], ["H", "2i", 0.2244, 0.373, 0.4757], ["H", "2i", 0.2388, 0.1131, 0.4761], ["H", "2i", 0.3128, 0.0141, 0.3859], ["H", "2i", 0.3814, 0.4085, 0.4106], ["S", "2i", 0.0631, 0.278, 0.0577], ["S", "2i", 0.0709, 0.9774, 0.1689], ["S", "2i", 0.4042, 0.8211, 0.8399], ["S", "2i", 0.493, 0.2168, 0.919]]}}, "measured": ["Measured at an unlisted temperature: a = 6.784 Å, b = 8.460 Å, c = 13.510 Å, α = 100.63°, β = 104.04° and γ = 96.90° (Inorganic Chemistry, 2002; COD 4318643). The relaxed volume is 3.9% smaller. In the measured cell, the relaxed fractional coordinates put every atom but H within 0.14 Å of its measured place, and every H within 0.35 Å. A measured place of H is often rough, above all where it was found with X-rays, which hardly see H and put it too near the atom that it is bonded to."], "notes_on_the_results": {"notes": ["DFT reaches this structure both by itself and after a learned potential has taken the relaxation's first steps. No distortion of lower symmetry was looked for, except any that an order of spins or orbitals brings, so the crystal may be unstable against one.", "With a gap as narrow as this crystal's, r²SCAN+rVV10 can put the wrong valley lowest, as it does in Ge.", "The strongest bonds, judged by their lengths, form separate PtC₁₂N₄H₂₀S₄ and PtC₈N₄S₄ groups, and the shortest contact between those is N–H at 2.37 Å. Between atoms other than H it is C–N at 3.20 Å.", "No moments survive from a start with parallel spins.", "The band gap is direct, at the zone-boundary point k = (0.5, −0.5, 0). The valence bands are as high at the zone-boundary point k = (0.5, 0, 0), to within 0.01 eV. Here k is in the reciprocal axes of the conventional cell.", "Spin–orbit coupling changes the gap by at most a third, and on average narrows the direct gaps by under a third of the least one, so the bands are taken not to be inverted by it.", "In r²SCAN+rVV10, a gap as narrow as this crystal's is often half the real one, or less."]}, "run_times": {"relaxation_and_ground_state": ["The learned potential PET-MAD, first guess at the structure, which DFT may not use (58 atoms): 39 s on 4 vCPUs (AMD EPYC).", "r²SCAN+rVV10 single point, 5 runs (58 atoms): from 16 s (16 k-points, spin-polarised) to 61 s (96 k-points) on 16 vCPUs, summing to 2.5 min.", "r²SCAN+rVV10 relaxation, 4 runs (58 atoms): from 13 s (30 k-points, 2 steps) to 2.5 min (72 k-points, 16 steps) on 16 vCPUs (AMD EPYC), summing to 3.6 min.", "r²SCAN+rVV10 single point with band energies, 2 runs (58 atoms, 36 k-points): 22 s (bands at 37 k-points) and 47 s (bands at 130 k-points) on 16 vCPUs (AMD EPYC).", "r²SCAN+rVV10+SOC single point with band energies, 2 runs (58 atoms, 24 k-points): 43 s (with a search for the band edges over many further k-points) and 48 s (bands at 11 k-points) on 16 vCPUs.", "Together these used 2.4 vCPU-hours."]}}